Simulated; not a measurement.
{"formula": "C10H11N3O5", "space_group": "P-1", "property": "band gap", "method": {"name": "HSE06, without phonons or spin–orbit coupling, but for the values that name the coupling", "program": "dft", "known_error": ""}, "notes": ["Coordinates of k are in the reciprocal axes of the conventional cell."], "structure": {"cell": {"a": 6.657, "b": 8.106, "c": 10.554, "alpha": 83.36, "beta": 77.17, "gamma": 70.43}, "sites": [["C", "2i", 0.0379, 0.3115, 0.2433], ["C", "2i", 0.1336, 0.1506, 0.1622], ["C", "2i", 0.1685, 0.1702, 0.0271], ["C", "2i", 0.1702, 0.4386, 0.2047], ["C", "2i", 0.1912, 0.9819, 0.2204], ["C", "2i", 0.1993, 0.5879, 0.7701], ["C", "2i", 0.1922, 0.6485, 0.5545], ["C", "2i", 0.2553, 0.0205, 0.9551], ["C", "2i", 0.2828, 0.8346, 0.1458], ["C", "2i", 0.3138, 0.8517, 0.0114], ["H", "2i", 0.0939, 0.5536, 0.2635], ["H", "2i", 0.1396, 0.2383, 0.429], ["H", "2i", 0.1314, 0.298, 0.9775], ["H", "2i", 0.1651, 0.9641, 0.3255], ["H", "2i", 0.181, 0.4792, 0.102], ["H", "2i", 0.3339, 0.374, 0.2238], ["H", "2i", 0.3319, 0.706, 0.1931], ["H", "2i", 0.3643, 0.188, 0.5856], ["H", "2i", 0.3809, 0.7386, 0.952], ["H", "2i", 0.4811, 0.4947, 0.6212], ["H", "2i", 0.5122, 0.1354, 0.4486], ["O", "2i", 0.2611, 0.1908, 0.7644], ["O", "2i", 0.2639, 0.5345, 0.8709], ["O", "2i", 0.2579, 0.6455, 0.4361], ["O", "2i", 0.3515, 0.9102, 0.7503], ["O", "2i", 0.3729, 0.2086, 0.4923], ["N", "2i", 0.0109, 0.2686, 0.3822], ["N", "2i", 0.2909, 0.0417, 0.8145], ["N", "2i", 0.3186, 0.5675, 0.6469]], "relaxed_in": "r²SCAN+rVV10", "starting_structure": "a measured one from the Crystallography Open Database"}, "values": {"band_gap_eV": 3.26, "gap_type": "indirect, but nearly direct", "valence_top_at": "zone-boundary point k = (0, 0.5, 0.5)", "conduction_bottom_at": "zone-boundary point k = (0, 0.5, 0)", "least_direct_gap_eV": 3.27, "least_direct_gap_at": "zone-boundary point k = (0, 0.5, 0.5)", "band_gap_with_spin_orbit_eV": 3.26}, "ground_state": {"method": "r²SCAN+rVV10", "program": "dft", "energy_above_hull_meV_per_atom": 273, "band_gap_eV": 2.37, "magnetic_order": "none"}, "notes_on_the_results": {"notes": ["Spin–orbit coupling doesn't change the gap in r²SCAN on this structure, and so is taken not to change HSE06's.", "The remaining notes are on the crystal's structure and ground state.", "Its volume ends 8% smaller than in the measured structure from which it began. The calculation leaves out thermal and zero-point expansion."]}, "run_times": {"this_property": ["HSE06 single point with band energies (58 atoms, 18 k-points, bands at 7 k-points): 40 s on 32 vCPUs (Intel Xeon).", "r²SCAN single point, 2 runs (58 atoms): 6 s (18 k-points) and 40 s (90 k-points) on 16 vCPUs.", "r²SCAN single point with band energies, 2 runs (58 atoms, 18 k-points): 32 s (bands at 88 k-points) and 34 s (bands at 54 k-points) on 16 vCPUs (Intel Xeon).", "r²SCAN+SOC single point with band energies (58 atoms, 18 k-points, with a search for the band edges over many further k-points): 15 s on 16 vCPUs (AMD EPYC).", "Together these used 55 vCPU-minutes.", "Of these, the runs added for a study of the band edges with spin–orbit coupling (methods run: r²SCAN, r²SCAN+SOC) used 34 vCPU-minutes.", "A calculation may also rest on runs that weren't added for it."]}}